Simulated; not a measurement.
{"formula": "CsSm2Ag3Te5", "space_group": "Cmcm", "property": "relaxed structure and formation energy", "method": {"name": "r²SCAN+rVV10", "program": "our DFT code"}, "notes": ["A learned potential took the relaxation's first steps, and DFT finished it. No distortion of lower symmetry was looked for, except any that an order of spins or orbitals brings, so the crystal may be unstable against one.", "The values with spin–orbit coupling rest on a further run, with no atom moved. All the others leave it out. In our tests on six compounds, our DFT code and VASP differed by 0.01 eV per atom on average in the coupling's effect on the formation energy.", "The hull is built from a list of measured and predicted phases of these elements, in the same method. Most of those were relaxed by a learned potential and then loosely by DFT, which in a few left the potential's cell as it was.", "A label such as Ag1 counts that element's sites, in the structure's order.", "The formation energy is relative to bcc Cs, fcc Ag, rhombohedral Sm and trigonal Te.", "Our list of phases has no other structure of this formula, so none was compared.", "Sm is calculated as trivalent, with its 4f electrons held in the core, so their moment and levels are left out. Its PAW file is pslibrary's, regenerated with an added f projector that was set by agreement with VASP.", "Holding 4f in the core leaves false steps in formation energy from one lanthanide to the next. The energy above the hull mostly cancels these steps. A frozen 4f shell overstates the lanthanides' contraction. In our r²SCAN tests against measured cells, insulators' volumes were typically 2% too large with Pr or Nd and 1 to 2% too small with Dy to Tm, against 0.5% too large with Y, La or Lu. Sm's empty 4f level may really lie below the conduction band, and narrow the gap.", "r²SCAN+rVV10 puts Cu's and Ag's filled d levels too high, so such a compound's gap is typically 0.6 to 1.1 eV too narrow, and can close.", "With spin–orbit coupling a gap in r²SCAN+rVV10 is usually too narrow, so it needn't be nearer the real one than the gap without.", "Its values with spin–orbit coupling are our DFT code's without it, plus the changes that VASP finds in r²SCAN, since our DFT code can't add it with our PAW files that hold 4f electrons in the core."], "values": {"formation_energy_eV_per_atom": -1.067, "energy_above_hull_meV_per_atom": 0, "band_gap_eV": 1.2, "gap_is_direct": false, "least_direct_gap_eV": 1.34, "density_g_per_cm3": 6.71, "volume_Å3_per_atom": 31.41, "magnetic_order_without_4f_moments": "none", "formation_energy_with_spin_orbit_eV_per_atom": -1.055, "band_gap_with_spin_orbit_eV": 1.01, "least_direct_gap_with_spin_orbit_eV": 1.15, "dimensions_of_bonding": 3, "is_polar": false, "nearest_neighbours_Å": {"Ag–Te": 2.77, "Sm–Te": 3.1, "Cs–Te": 3.78}, "neighbours": {"Cs": "8 Te (2 at 3.78, 2 at 3.80 and 4 at 3.84 Å)", "Ag1": "4 Te (2 at 2.77 and 2 at 2.90 Å) [AgTe₄ tetrahedron]", "Ag2": "4 Te (2 at 2.82, 1 at 2.83 and 1 at 2.90 Å), 1 Ag at 2.95 Å and 2 Sm at 3.67 Å [AgTe₄ tetrahedron, angles 104 to 118°]", "Sm": "6 Te at 3.10 to 3.19 Å and 5 Ag (2 at 3.67, 2 at 3.75 and 1 at 3.81 Å) [SmTe₆ octahedron, angles 83 to 96°]", "Te1": "2 Ag at 2.77 Å (112° apart), 2 Sm at 3.10 Å and 2 Cs at 3.78 Å", "Te2": "2 Ag at 2.82 Å (108° apart), 3 Sm (1 at 3.12 and 2 at 3.19 Å) and 1 Cs at 3.80 Å", "Te3": "3 Ag (1 at 2.83 and 2 at 2.90 Å), 2 Sm at 3.15 Å and 2 Cs at 3.84 Å"}, "lowest_mixture_of_other_formulas": [{"formula": "CsAg3Te2", "space_group": "C2/m", "share_of_atoms": 0.545, "formation_energy_eV_per_atom": -0.478, "structure_is_from": "the Materials Project"}, {"formula": "Sm2Te3", "space_group": "Pnma", "share_of_atoms": 0.455, "formation_energy_eV_per_atom": -1.72, "structure_is_from": "the Materials Project"}], "energy_above_that_mixture_meV_per_atom": -25}, "measured": ["Measured at an unlisted temperature: a = 4.580 Å, b = 16.251 Å and c = 18.648 Å (Meng et al., Inorganic Chemistry, 2014; COD 4340035). The relaxed volume is 0.4% smaller. In the measured cell, the relaxed fractional coordinates put every atom within 0.06 Å of its measured place.", "Measured: volume 31.54 Å³/atom (293 K, diffraction)."], "structure": {"cell": {"a": 4.576, "b": 16.157, "c": 18.693}, "sites": [["Cs", "4c", 0, 0.058, 0.25], ["Ag", "4c", 0, 0.3405, 0.25], ["Ag", "8f", 0, 0.4153, 0.5295], ["Sm", "8f", 0, 0.1912, 0.5937], ["Te", "4c", 0, 0.7442, 0.25], ["Te", "8f", 0, 0.1736, 0.0727], ["Te", "8f", 0, 0.4395, 0.1204]], "relaxed_in": "r²SCAN+rVV10", "before_relaxation": {"source": "a measured one from the Crystallography Open Database", "space_group": "Cmcm", "cell": {"a": 4.58, "b": 16.251, "c": 18.648}, "sites": [["Cs", "4c", 0, 0.0588, 0.25], ["Ag", "4c", 0, 0.3414, 0.25], ["Ag", "8f", 0, 0.4152, 0.5324], ["Sm", "8f", 0, 0.1911, 0.5938], ["Te", "4c", 0, 0.7459, 0.25], ["Te", "8f", 0, 0.1753, 0.0727], ["Te", "8f", 0, 0.4383, 0.1191]]}}, "notes_on_the_results": {"notes": ["Through its 4 Te, Ag1 shares edges with 4 Sm, and corners with 6 Ag (Ag–Te–Ag 112 to 159°). Through its 4 Te, Ag2 shares edges with 1 Ag and 3 Sm, and corners with 4 Ag (Ag–Te–Ag 108 to 159°) and 4 Sm. Through its 6 Te, Sm shares edges with 5 Ag and 4 Sm, and corners with 4 Ag and 1 Sm (Sm–Te–Sm 141°). That count leaves out Cs.", "The relaxed crystal is itself among the listed phases, and the Materials Project or the COD lists a sample in its space group.", "No moments survive from a start with parallel spins.", "The band gap is indirect, from Γ to the zone-boundary point k = (0, 1, 0). The least direct gap lies at Γ. Here k is in the reciprocal axes of the conventional cell.", "In VASP's r²SCAN, the gap with spin–orbit coupling is 1.04 eV, against 1.23 eV without it. Its band edges weren't searched for again with spin–orbit coupling, so its gap with that may be too wide."], "on_the_method": {"known_error": "On compounds with a large volume per atom in our tests, it missed measured formation enthalpies by 0.06 eV per atom and volumes by 1.7% on average. Its competing phases and elements may have used any of our builds. Put on one zero, their energies agreed within 0.13 meV per atom in nine of ten, but about one magnetic run in fifty ended in another state."}}, "run_times": {"relaxation_and_ground_state": ["The learned potential PET-OMat, first guess at the structure, which DFT may not use (22 atoms): 11 s on 4 vCPUs (AMD EPYC).", "Our DFT code, r²SCAN+rVV10 single point, 2 runs (22 atoms): 18 s (54 k-points) and 21 s (20 k-points, spin-polarised) on 16 vCPUs (AMD EPYC).", "Our DFT code, r²SCAN+rVV10 relaxation (22 atoms, 20 k-points, 5 steps): 21 s on 16 vCPUs (AMD EPYC).", "Our DFT code, r²SCAN+rVV10 single point with band energies, 2 runs (22 atoms, 20 k-points): 12 s (bands at 8 k-points) and 20 s (bands at 29 k-points) on 16 vCPUs (AMD EPYC)."]}}